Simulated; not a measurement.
{"formula": "La11Mn3C18", "space_group": "R-3", "property": "refractive index and optical absorption", "method": {"name": "r²SCAN by independent particles, moved to HSE06's gap, without excitons, local fields, phonons or spin–orbit coupling", "program": "dft", "known_error": "In our tests on 54 crystals with direct gaps over 1.2 eV, it missed the refractive index measured below the gap by 3% on average, while Abbe numbers were about a quarter too high, and absorption near the edge was often only half the measured."}, "notes": ["r²SCAN misplaces the f levels of La, so the transitions from or to them are unreliable.", "The onsets share the error of HSE06's gap. In our tests on eight compounds of Cr, Fe, Co or Ni without moments, HSE06's gap was always wider than the measured one, by 0.5 to 2.3 eV, about as much as it lay above plain r²SCAN's.", "Coordinates of k are in the reciprocal axes of the conventional cell.", "The remaining notes are on the crystal's structure and ground state.", "In an intermetallic compound, boride, carbide or silicide of a transition metal, the gap in r²SCAN can be too wide as well as too narrow."], "structure": {"cell": {"a": 15.227, "c": 15.966}, "sites": [["La", "6c", 0, 0, 0.1348], ["La", "6c", 0, 0, 0.3615], ["La", "18f", 0.0843, 0.2417, 0.419], ["La", "18f", 0.0889, 0.5151, 0.7474], ["La", "18f", 0.0899, 0.2421, 0.7512], ["Mn", "18f", 0.0039, 0.3285, 0.2498], ["C", "18f", 0.0434, 0.2477, 0.5849], ["C", "18f", 0.0471, 0.2387, 0.2492], ["C", "18f", 0.0486, 0.2532, 0.9164], ["C", "18f", 0.0661, 0.1611, 0.2489], ["C", "18f", 0.0823, 0.1873, 0.9163], ["C", "18f", 0.0841, 0.1877, 0.5849]], "relaxed_in": "r²SCAN", "starting_structure": "a measured one from the Crystallography Open Database"}, "values": {"refractive_index_at_long_wavelengths": 4.21, "electronic_permittivity": 17.7, "refractive_index_at_589_nm": 4.46, "refractive_index_at_589_nm_by_polarisation": {"across c": 4.81, "along c": 3.67}, "birefringence_at_long_wavelengths": 0.823, "birefringence_at_589_nm": 1.136, "abbe_number": null, "onset_of_direct_absorption_at_1_per_μm_eV": 0.9, "onset_above_band_gap_eV": 0.13, "onset_of_direct_absorption_at_10_per_μm_eV": 1.28, "direct_absorption_at_589_nm_per_μm": 52, "efficiency_of_an_ideal_solar_cell_0.5_μm_thick_by_direct_absorption_percent": 23.0}, "ground_state": {"method": "r²SCAN", "program": "dft", "energy_above_hull_meV_per_atom": 0, "magnetic_order": "none"}, "notes_on_the_results": {"notes": ["Every transition is moved up by 0.28 eV, which makes the least direct gap 0.88 eV, as in HSE06. The band gap in HSE06 is 0.77 eV, and without phonons nothing is absorbed between the two.", "The transition across r²SCAN's least direct gap, at a point near k = (0.09, −0.06, 0.28), is weak: its Kane energy 2|p|²/m is 0.09 eV, as a mean over polarisations (0.13 across c and 0.01 along c). That is summed over the 2 transitions within about 0.03 eV of the lowest. The first transition at that point whose mean Kane energy is 1 eV or more lies 1.04 eV higher.", "The polarisations' onsets lie close together: their spread, from where one reaches 1 per μm to where all do, is 0.04 eV.", "Up to 8 eV, the mean ε₂, smoothed by 0.1 eV, has peaks of 24 at 2.3 eV and 6.5 at 4.9 eV.", "Light of 589 nm lies above the direct gap, so the index there is the real part of a complex one, which we haven't tested and which can change fast with the wavelength. The mean index doesn't rise from 656 nm to 486, where it is 4.67 and 3.45, so it has no Abbe number.", "Sunlight (AM1.5G) offers 56.5 mA/cm² above the band gap of 0.77 eV, of which a film 500 nm thick on a mirror, with no reflection at its front, absorbs 51.5 by direct transitions. With only the radiative loss of a perfect absorber with that gap, a film's efficiency would be 23.0%."]}, "run_times": {"this_property": ["HSE06 single point with band energies (64 atoms, 2×2×2 k-mesh, bands at 2 k-points): 56 s on 32 vCPUs (AMD EPYC).", "r²SCAN single point with independent-particle optics (64 atoms, 54 k-points, 509 empty bands, k·p interpolation between the k-points): 94 min on 32 vCPUs (AMD EPYC).", "r²SCAN single point with independent-particle optics (64 atoms, 54 k-points, 1 k-point for the optics, 378 empty bands): 1.8 min on 16 vCPUs (AMD EPYC).", "Together these used 51 vCPU-hours."]}}